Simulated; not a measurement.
{"formula": "AgAuSe", "space_group": "Cmcm", "property": "band gap under pressure", "method": {"name": "r²SCAN, from cells of slightly less and more volume with the shape and atoms relaxed, at 0 K", "program": "dft", "known_error": "In our tests of r²SCAN on nine mostly stiff crystals without moments, the gap's dE/d ln V was on average 1.0 eV from the measured one and its dE/dP 7 meV per GPa, though a soft crystal's error per GPa can be many times that."}, "notes": ["The slopes leave out spin–orbit coupling, which can change them.", "The remaining notes are on the crystal's structure and ground state.", "r²SCAN puts Cu's and Ag's filled d levels too high, so such a compound's gap is typically 0.6 to 1.1 eV too narrow, and can close."], "caution": "Some of these results are doubtful; see the notes after them.", "values": {"gap_slope_with_pressure_meV_per_GPa": 25.8, "gap_slope_with_log_volume_eV": -0.81, "least_direct_gap_slope_with_log_volume_eV": -0.73, "hydrostatic_bulk_modulus_GPa": 31.5}, "structure": {"cell": {"a": 4.632, "b": 8.324, "c": 7.41}, "sites": [["Ag", "4c", 0, 0.4753, 0.25], ["Au", "4a", 0, 0, 0], ["Se", "4c", 0, 0.8076, 0.25]], "relaxed_in": "r²SCAN", "starting_structure": "a calculated one from the Alexandria database"}, "ground_state": {"method": "r²SCAN", "program": "dft", "energy_above_hull_meV_per_atom": 22, "band_gap_eV": 0.65, "band_gap_with_spin_orbit_eV": 0.62, "magnetic_order": "none"}, "notes_on_the_results": {"notes": ["With 2% less and more volume (steps of 0.02 in ln V), and the shape and atoms relaxed, the pressure changes by +0.65 and −0.61 GPa, which is a bulk modulus of 31.5 GPa. Each 1% of volume changes a by 0.00%, b by 0.35% and c by 0.65%.", "The r²SCAN gap changes by +16 meV when squeezed and by −17 meV when stretched, so dE/d ln V is −0.81 eV and dE/dP is 25.8 meV per GPa.", "The least direct gap changes by +14 meV when squeezed and by −16 meV when stretched, so its dE/d ln V is −0.73 eV and its dE/dP is 23.3 meV per GPa.", "A slope of under 1 eV in the volume is within the method's error, so even its sign is unsure.", "The remaining notes are on the crystal's structure and ground state.", "Another structure of this formula, one from Alexandria in space group C2/m, lies 15 meV per atom below the crystal."]}, "run_times": {"this_property": ["r²SCAN relaxation in a fixed cell, 8 runs (6 atoms, 320 k-points): from 4 s (1 step) to 15 s (3 steps) on 16 vCPUs, summing to 74 s.", "r²SCAN single point with band energies, 3 runs (6 atoms, 180 k-points): from 14 s to 18 s (both of those: bands at 37 k-points) on 4 vCPUs (Intel Xeon), summing to 47 s.", "Together these used 23 vCPU-minutes."]}}